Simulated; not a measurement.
{"formula": "Fe5Ga3Sn2", "space_group": "Cmcm", "property": "relaxed structure and formation energy", "method": {"name": "r²SCAN", "program": "dft", "known_error": "On magnetic metals in our tests, it missed measured formation enthalpies by 0.08 eV per atom and volumes by 2% on average. Its competing phases and elements may have used any of our builds. Put on one zero, their energies agreed within 0.13 meV per atom in nine of ten, but about one magnetic run in fifty ended in another state."}, "notes": ["A learned potential took the relaxation's first steps, and DFT finished it. No distortion of lower symmetry was looked for, except any that an order of spins or orbitals brings, so the crystal may be unstable against one.", "The values with spin–orbit coupling rest on a further run, with no atom moved and the spins started along c. All the others leave it out.", "The hull is built from a list of measured and predicted phases of these elements, in the same method. Most of those were relaxed by a learned potential and then loosely by DFT, which in a few left the potential's cell as it was.", "In our tests the cohesive energies of 22 transition metals missed by 0.4 eV per atom on average, and a compound carries its elements' errors in proportion.", "The states at the Fermi level are averaged over about 0.1 eV.", "A label such as Fe1 counts that element's sites, in the structure's order.", "Our list of phases has no other structure of this formula, so none was compared.", "r²SCAN puts the magnetic metals Cr, Fe and Co too low in energy beside many of their compounds, so one that has been made can seem unstable, most of all where that element is among its competing phases. In our tests, the formation energies of CoSb, Co₂P, Zr₂Co, HfCo₂, FeGe, FeSi and Cr₃Si lay about 0.1 to 0.2 eV per atom above measured ones, but those of Pt's alloys with Cr or Fe (CrPt₃, FePt, FePt₃ and Fe₃Pt) lay about as far below. r²SCAN puts grey tin, the reference for Sn, about 0.1 eV per atom too far below white tin, the metal (against the real difference in Mehl et al., arXiv:2010.07168). So a metal's formation energy can be about 0.1 eV too high for each Sn atom, as our fit to measured intermetallics also finds, with a wide scatter. That changes its energy above the hull only where elemental Sn is a competing phase.", "r²SCAN can give a metal moments that are too large, or that the real one lacks, and can choose the wrong order."], "values": {"formation_energy_eV_per_atom": 0.033, "energy_above_hull_meV_per_atom": 130, "cohesive_energy_eV_per_atom": 3.8, "band_gap_eV": 0.0, "states_at_fermi_level_per_eV_per_atom": 0.49, "unenhanced_sommerfeld_coefficient_mJ_per_K2_per_mol_of_atoms": 1.15, "density_g_per_cm3": 7.87, "volume_Å3_per_atom": 15.31, "magnetic_order": "ferromagnetic", "kind_of_order_is_decided_in_this_method": true, "net_moment_μB_per_formula_unit": 11.79, "formation_energy_with_spin_orbit_eV_per_atom": 0.034, "band_gap_with_spin_orbit_eV": 0.0, "states_at_fermi_level_with_spin_orbit_per_eV_per_atom": 0.48, "dimensions_of_bonding": 3, "is_polar": false, "nearest_neighbours_Å": {"Fe–Ga": 2.42, "Fe–Fe": 2.63, "Fe–Sn": 2.63}, "neighbours": {"Fe1": "4 Fe (2 at 2.63 and 2 at 2.83 Å), 4 Sn at 2.64 Å and 2 Ga at 2.65 Å", "Fe2": "4 Ga (1 at 2.42, 1 at 2.43 and 2 at 2.84 Å), 4 Fe (1 at 2.63, 2 at 2.66 and 1 at 2.76 Å) and 3 Sn (2 at 2.63 and 1 at 2.69 Å)", "Fe3": "4 Ga (1 at 2.45, 2 at 2.52 and 1 at 2.67 Å), 4 Fe (2 at 2.66, 1 at 2.68 and 1 at 2.83 Å) and 3 Sn (1 at 2.77 and 2 at 2.79 Å)", "Ga1": "6 Fe (2 at 2.42 and 4 at 2.52 Å), 2 Sn at 2.97 Å and 4 Ga at 3.06 Å", "Ga2": "6 Fe at 2.43 to 2.84 Å, 4 Ga (2 at 2.83 and 2 at 3.06 Å) and 1 Sn at 3.24 Å", "Sn1": "8 Fe (4 at 2.63, 2 at 2.64 and 2 at 2.77 Å), 1 Sn at 3.11 Å and 2 Ga at 3.24 Å", "Sn2": "8 Fe (2 at 2.64, 2 at 2.69 and 4 at 2.79 Å), 2 Ga at 2.97 Å and 1 Sn at 3.11 Å"}, "lowest_mixture_of_other_formulas": [{"formula": "Fe3Ga", "space_group": "Pm-3m", "share_of_atoms": 0.489, "formation_energy_eV_per_atom": -0.126, "structure_is_from": "the Materials Project"}, {"formula": "Fe3Ga4", "space_group": "C2/m", "share_of_atoms": 0.311, "formation_energy_eV_per_atom": -0.113, "structure_is_from": "the Materials Project"}, {"formula": "Sn", "share_of_atoms": 0.2}], "energy_above_that_mixture_meV_per_atom": 130}, "structure": {"cell": {"a": 4.272, "b": 12.215, "c": 11.739}, "sites": [["Fe", "4c", 0, 0.3354, 0.25], ["Fe", "8f", 0, 0.1523, 0.1324], ["Fe", "8f", 0, 0.4754, 0.6112], ["Ga", "4a", 0, 0, 0], ["Ga", "8f", 0, 0.3224, 0.0245], ["Sn", "4c", 0, 0.7084, 0.25], ["Sn", "4c", 0, 0.9629, 0.25]], "relaxed_in": "r²SCAN", "before_relaxation": {"source": "a guess, made by putting other elements into another crystal's structure, and relaxing or resizing it with learned potentials", "space_group": "Cmcm", "cell": {"a": 4.276, "b": 12.236, "c": 11.655}, "sites": [["Fe", "4c", 0, 0.3375, 0.25], ["Fe", "8f", 0, 0.1524, 0.1364], ["Fe", "8f", 0, 0.4759, 0.6136], ["Ga", "4a", 0, 0, 0], ["Ga", "8f", 0, 0.3244, 0.0272], ["Sn", "4c", 0, 0.7122, 0.25], ["Sn", "4c", 0, 0.9612, 0.25]]}}, "notes_on_the_results": {"notes": ["The formation energy is relative to ferromagnetic bcc Fe, α-Ga and grey Sn.", "The relaxed crystal is itself among the listed phases, one built by analogy with a form of Ni₅Ga₃Sn₂."]}, "run_times": {"relaxation_and_ground_state": ["The learned potential PET-OMat, first guess at the structure, which DFT may not use (20 atoms): 9 s on 4 vCPUs (Intel Xeon).", "r²SCAN single point (20 atoms, 40 k-points, spin-polarised): 25 s on 4 vCPUs (AMD EPYC).", "r²SCAN single point, 33 runs: from 12 s (20 atoms, 180 k-points, light settings) to 1.7 min (80 atoms, 72 k-points, spin-polarised) on 16 vCPUs, summing to 20 min.", "r²SCAN relaxation, 9 runs (spin-polarised): from 42 s (20 atoms, 162 k-points, 6 steps) to 3.6 min (80 atoms, 54 k-points, 7 steps) on 16 vCPUs, summing to 16 min.", "r²SCAN single point with band energies (20 atoms, 288 k-points, bands at 160 k-points, spin-polarised): 66 s on 16 vCPUs (AMD EPYC).", "r²SCAN single point with density of states (20 atoms, 96 k-points, 768-point k-mesh for the density of states, spin-polarised): 37 s on 16 vCPUs (AMD EPYC).", "r²SCAN+SOC single point with density of states (20 atoms, 96 k-points, 768-point k-mesh for the density of states): 2.0 min on 16 vCPUs (AMD EPYC).", "Together these used 10 vCPU-hours."]}}